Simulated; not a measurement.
{"formula": "Ba4Nb2O9", "space_group": "P6_3/m", "property": "point defect", "of": {"defect": "O vacancy", "site": ["O", "12i", 0.1101, 0.3553, 0.6088]}, "method": {"name": "DD-RSH-CAM supercell at one k-point, with the atoms held where r²SCAN left them after a search in PBEsol, and corrected for its size", "program": "VASP 6.6.1, with our DFT code for the band gap and the permittivities, and pydefect 0.10.1 for the correction", "known_error": "Seven anion vacancies' levels were 0.2 eV from measured ones on average."}, "notes": ["Only the nearest neighbours are listed, so longer bonds may be left out.", "The remaining notes are on the crystal's structure and ground state.", "In a wide-gap oxide of Ti, V, Nb, Ta, Mo or W, the gap in r²SCAN is typically 0 to 15% below the measured edge of absorption, by our tests."], "caution": "Some of these results are doubtful; see the notes after them.", "structure": {"cell": {"a": 6.089, "c": 16.547}, "sites": [["Ba", "2a", 0, 0, 0.25], ["Ba", "2b", 0, 0, 0], ["Ba", "4f", "1/3", "2/3", 0.1351], ["Nb", "4f", "1/3", "2/3", 0.6591], ["O", "6h", 0.4733, 0.0431, 0.25], ["O", "12i", 0.1101, 0.3553, 0.6088]], "relaxed_in": "r²SCAN", "starting_structure": "a calculated one from the Materials Project"}, "values": {"host_band_gap_eV": 6.74, "stable_charges": [2, 1, 0, -1, -2], "transition_levels": [{"charges": "+2/+1", "above_valence_band_eV": 4.51, "below_conduction_band_eV": 2.22}, {"charges": "+1/0", "above_valence_band_eV": 4.73, "below_conduction_band_eV": 2.01}, {"charges": "0/-1", "above_valence_band_eV": 5.7, "below_conduction_band_eV": 1.04}, {"charges": "-1/-2", "above_valence_band_eV": 6.19, "below_conduction_band_eV": 0.55}]}, "ground_state": {"method": "r²SCAN", "program": "our DFT code", "energy_above_hull_meV_per_atom": 0, "magnetic_order": "none"}, "notes_on_the_results": {"notes": ["Charges from +2 to −2 were calculated, in a supercell of 90 atoms whose images lie 10.5 Å apart. There, at one mean-value k-point, away from Γ, VASP relaxed 13 defect structures with PBEsol, and then, with r²SCAN, the best at each charge that the defect held. A relaxation stops, often at its first step in the second functional, once it is predicted to gain under 4 meV more in the first or 8 meV in the second, and that gain is counted. One that runs out of steps may have up to 50 meV left. The size correction (after Kumagai and Oba) uses a static permittivity of 13 to 21 by axis. Of two sites it is on the one that is lowest at a charge of +2, by 0.05 eV in PBEsol. Its other charges were started only there, and on another site its levels may differ.", "VASP then ran DD-RSH-CAM on five of the defect's structures and on the perfect cell, with the atoms held. Those are the states that were stable in r²SCAN or might become so, and the hybrid hasn't tested any other charge. The valence-band top is the perfect cell's highest level, moved by r²SCAN's step from its k-point to the true top, and the gap of 6.7 eV is DD-RSH-CAM's by our DFT code. DD-RSH-CAM's share of exact exchange falls from 100% at short range to 27% at long range, which is the inverse of the crystal's electronic permittivity, and is half way between at 0.4 Å. Where a band edge is made of d levels whose shell isn't full, DD-RSH-CAM's gap can be far too wide: by 1 to 3 eV in the monoxides from MnO to NiO (Liu et al., 2020, J. Phys.: Condens. Matter 32, 015502). In our tests it is 0.7 eV too wide in TiO₂, whose shell is empty, and in LiCoO₂, whose cobalt has no moment, it is 6.5 eV where HSE06 gives 4.2.", "As the Fermi level rises through the gap, the defect's charge goes from +2 to +1, then 0, then −1, then −2. (+2/+1) lies 4.51 eV above the valence-band top and 2.22 eV below the conduction-band bottom. (+1/0) lies 4.73 eV above the valence-band top and 2.01 eV below the conduction-band bottom. (0/−1) lies 5.70 eV above the valence-band top and 1.04 eV below the conduction-band bottom. (−1/−2) lies 6.19 eV above the valence-band top and 0.55 eV below the conduction-band bottom.", "Counting from the valence-band top, the study from r²SCAN's energies, in HSE06's gap of 5.2 eV, has (+2/0) at 3.60 eV; (0/−1) at 4.43 eV. That puts (+2/0) 1.56 eV and (0/−1) 0.73 eV below HSE06's conduction-band bottom.", "At a charge of +2, one O atom nearby moves 1.5 Å, to lie between two empty sites, and then has 1 Nb at 1.90 Å and 1 Ba at 2.70 Å, while one other O atom moves 1.2 Å towards the site. At a charge of +1, with one unpaired electron and 75% of the atoms' spin on one Nb, one O atom nearby moves 1.9 Å, to lie between two empty sites, and then has 1 Nb at 1.90 Å and 2 Ba at 2.65 to 2.71 Å. At a charge of 0, one O atom nearby moves 1.7 Å, to lie between two empty sites, and then has 1 Nb at 1.91 Å and 2 Ba at 2.62 to 2.79 Å. At a charge of −1, with one unpaired electron and 80% of the atoms' spin on two Nb, one O atom nearby moves 1.7 Å, to lie between two empty sites, and then has 1 Nb at 1.91 Å and 2 Ba at 2.63 to 2.78 Å, while one other O atom moves 1.0 Å. At a charge of −2, its nearest Nb (at first 1.89 Å away) moves about 0.15 Å outwards.", "At a charge of −2, DD-RSH-CAM leaves a force of 1.0 eV/Å, net of any in the perfect cell, on an atom, so that state might gain up to some tenths of an eV by relaxing.", "The charge +1 is stable by only 0.11 eV, which is within this method's error, so it may not be stable at all. In the study in r²SCAN, the last electron at a charge of −1 and −2 is bound hardly more deeply, if at all, than one that traps itself in the perfect crystal, which gains 0.71 eV with its self-interaction avoided. So it may belong or pass to the host, and those charges may not be stable."]}, "run_times": {"this_property": ["Our DFT code, r²SCAN DFPT permittivity and Born charges with their ground state (30 atoms, 32 k-points, further k-points of its own for the field's response): 26 s on 16 vCPUs (AMD EPYC).", "Our DFT code, RPA@r²SCAN dielectric matrix at one q-point with its ground state (30 atoms, 4 k-points, 2,217 empty bands, 100 eV screening cutoff): 2.6 min on 16 vCPUs (AMD EPYC).", "Our DFT code, DD-RSH-CAM single point (30 atoms, 18 k-points): 2.0 min on 16 vCPUs (AMD EPYC).", "Our DFT code, DD-RSH-CAM's screened stand-in single point with band energies (30 atoms, 18 k-points, bands at 1 k-point): 2.1 min on 16 vCPUs (AMD EPYC).", "Our DFT code, r²SCAN single point (30 atoms, 32 k-points): 15 s on 4 vCPUs (AMD EPYC).", "Our DFT code, HSE06 single point with band energies (30 atoms, 18 k-points, bands at 1 k-point): 1.8 min on 16 vCPUs (AMD EPYC).", "Our DFT code, r²SCAN single point with band energies (30 atoms, 50 k-points, bands at 4 k-points): 17 s on 4 vCPUs (AMD EPYC).", "Our DFT code, r²SCAN DFPT Γ-point phonons, permittivity and Born charges with their ground state (30 atoms, 32 k-points, further k-points of its own for the field's response): 1.8 min on 16 vCPUs (AMD EPYC).", "pydefect, finite-size charge corrections, 19 runs: 2 to 3 s each on 4 vCPUs, summing to 53 s.", "Its runs, timed or not, include those on the perfect crystal, and the semilocal search for the defect's structures."]}}